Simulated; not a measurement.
{"material": "amorphous Be₁O₀.₆₁N₀.₂₆ on monolayer WSe₂", "family": "amorphous insulators on monolayer channels", "design": {"channel": "WSe2", "host": "Be", "guest": null, "share": 0.1, "nitrogen": 0.3}, "what": "one periodic stack of amorphous Be₁O₀.₆₁N₀.₂₆ and monolayer WSe₂, with two interfaces", "formula": "Be103W12H8N28O65Se24", "method": "A stack is periodic, with one perfect trigonal prismatic sheet of 12 formula units between the two faces of a film of the insulator. The film was melted and quenched alone by the learned potential PET-MAD, with every mass set to 25 u, and four hydrogens on each face, which extra anions balance (two H₂O in an oxide). Restraints kept it within 21 Å, the anions apart, and each hydrogen on an anion near its face. That potential, with D3's dispersion, laid the sheet on the film and set the stack's height. Then r²SCAN+rVV10 relaxed its atoms for up to about eight steps at Γ, and r²SCAN at one other k-point lined up the sheet and the film's middle by the potentials at their atoms. The insulator's edges are medians over 6 cells of the glass alone, which PET-MAD quenched and r²SCAN relaxed. They are from PBE0 with 1/ε∞ of exact exchange, in one snapshot of PET-MAD's zero-point and 300 K vibrations. The sheet is cut from the 2H crystal, as r²SCAN+rVV10 relaxes that. Its edges are the free sheet's in HSE06, each moved as spin–orbit coupling moves r²SCAN's. The code is our DFT code, but for the crystal, the spin–orbit shifts and the glass's ε∞, which are VASP's.", "check_against_measurements": {"summary": "This method failed its check, against 20 barriers for holes by photoemission on MoS₂ and WS₂ of one or more layers. A change of insulator was 1.31 eV off (root mean square), where 0.5 was allowed and predicting no change gives 1.28. The values were 1.0 eV off, and the worst, one each of TiO₂ and ZnO, 2.5 eV. Three changes of channel on silica were 0.95 eV off, against 0.57. Six conduction edges by internal photoemission were from 0.4 eV too low to 1.4 eV too high. These figures are from before hydrogen was tethered to the anions in the melt. The channel's gap, which the barrier for electrons subtracts, is unchecked, as are the density, the permittivity and the bonds.", "properties": {}}, "caveats": ["The barriers rest on the dipoles of the film's faces, which the potential and the assumed amount of hydrogen set, and the standard errors leave that out. The potential feels no long-range field, and nothing keeps a film unpolarised. So a stack's barriers are for the film's middle, between faces whose own can differ by 2 eV. An insulator that is grown on a sheet may meet it quite differently, and its screening of the sheet's gap isn't included.", "A stack has a gap if r²SCAN gives it over 0.3 eV at its one k-point. The others are averaged in, and the mean is unsound if they are the majority.", "By our own rule, a cell is partly crystallised if its cations' strongest Bragg peak is over half a perfect crystal's. Glassy ones have 0.15 to 0.4 of it, and some lie between.", "The hybrid's gaps of these glasses can miss those of real films by about 2 eV either way. Silica's is 9.9 eV against a measured 8.9 (Afanas'ev and Stesmans, 2000).", "The quick quench leaves defects in some films, such as molecules of water, or silicon with under four anions."], "this_stack": {"electron_barrier_ev": 2.564, "hole_barrier_ev": 2.258, "r2scan_gap_at_one_k_point_ev": 1.515}, "mean_of_all_stacks": {"electron_barrier_ev": 3.007, "hole_barrier_ev": 1.815, "percent_with_a_gap": 100.0}, "partly_crystallised": false, "strongest_bragg_peak_of_the_cations": 0.103, "closest_pair_across_without_hydrogen": {"atoms": "Se–N", "angstrom": 2.76}, "hydrogens_on_no_anion": 0, "oxygens_with_two_or_more_hydrogens": 0, "quench_ps": 15.3, "structure_from_learned_potential": {"lattice_angstrom": [[11.424, 0.0, 0.0], [-5.712, 9.894, 0.0], [0.0, 0.0, 24.636]], "sites_fractional": [["W", 0.133, 0.6459, 0.0637], ["Se", 0.7987, 0.3117, 0.9971], ["Se", 0.8009, 0.3138, 0.1317], ["W", 0.2991, 0.979, 0.0639], ["Se", 0.966, 0.6459, 0.9961], ["Se", 0.9663, 0.6467, 0.1308], ["W", 0.1327, 0.1459, 0.0631], ["Se", 0.7982, 0.8126, 0.9966], ["Se", 0.7984, 0.8114, 0.1308], ["W", 0.2984, 0.4776, 0.062], ["Se", 0.9652, 0.1451, 0.9957], ["Se", 0.9671, 0.1464, 0.1316], ["W", 0.4629, 0.8092, 0.0648], ["Se", 0.1319, 0.479, 0.9955], ["Se", 0.1335, 0.4785, 0.1306], ["W", 0.4666, 0.3131, 0.0634], ["Se", 0.1334, 0.9793, 0.9955], ["Se", 0.1324, 0.9797, 0.131], ["W", 0.6311, 0.6442, 0.0634], ["Se", 0.3001, 0.3113, 0.9949], ["Se", 0.2993, 0.3132, 0.1305], ["W", 0.8001, 0.9799, 0.0644], ["Se", 0.4661, 0.6462, 0.9951], ["Se", 0.4634, 0.6419, 0.1302], ["W", 0.632, 0.1472, 0.065], ["Se", 0.2992, 0.8122, 0.9964], ["Se", 0.2982, 0.8117, 0.1323], ["W", 0.7987, 0.4794, 0.0639], ["Se", 0.4663, 0.1455, 0.9962], ["Se", 0.4649, 0.1464, 0.1318], ["W", 0.9667, 0.8135, 0.0634], ["Se", 0.6334, 0.4795, 0.9957], ["Se", 0.6322, 0.4798, 0.1317], ["W", 0.9663, 0.3121, 0.0635], ["Se", 0.6299, 0.9784, 0.9998], ["Se", 0.6308, 0.9775, 0.1314], ["Be", 0.8473, 0.767, 0.8211], ["O", 0.0919, 0.7951, 0.7009], ["N", 0.2641, 0.5489, 0.2713], ["O", 0.5278, 0.2419, 0.577], ["Be", 0.6195, 0.4684, 0.4494], ["Be", 0.5671, 0.5677, 0.6285], ["Be", 0.2182, 0.1578, 0.4934], ["O", 0.0361, 0.5387, 0.2907], ["Be", 0.1141, 0.707, 0.6608], ["Be", 0.0917, 0.4859, 0.528], ["Be", 0.9476, 0.0266, 0.6443], ["O", 0.9831, 0.4741, 0.4819], ["Be", 0.9592, 0.9627, 0.4645], ["Be", 0.6812, 0.8724, 0.2431], ["Be", 0.2803, 0.5003, 0.5605], ["Be", 0.5607, 0.3291, 0.7468], ["Be", 0.3585, 0.1153, 0.7887], ["Be", 0.8059, 0.7819, 0.5934], ["O", 0.6223, 0.1788, 0.3048], ["Be", 0.5101, 0.432, 0.3419], ["Be", 0.6573, 0.2301, 0.5601], ["O", 0.4935, 0.6631, 0.5069], ["Be", 0.9588, 0.7965, 0.6852], ["Be", 0.0214, 0.4719, 0.6434], ["N", 0.526, 0.5061, 0.4085], ["O", 0.8341, 0.8755, 0.8644], ["O", 0.3743, 0.8551, 0.6126], ["Be", 0.3512, 0.8337, 0.3354], ["O", 0.1496, 0.7439, 0.8487], ["O", 0.0172, 0.8697, 0.8177], ["N", 0.7601, 0.7991, 0.2684], ["Be", 0.88, 0.5326, 0.3958], ["N", 0.261, 0.3505, 0.3505], ["O", 0.3727, 0.639, 0.7338], ["O", 0.5332, 0.2507, 0.6898], ["N", 0.7403, 0.9776, 0.7662], ["Be", 0.0481, 0.6869, 0.3094], ["O", 0.3021, 0.9923, 0.5391], ["O", 0.1767, 0.085, 0.3182], ["N", 0.6212, 0.9053, 0.5701], ["O", 0.6658, 0.4791, 0.7564], ["O", 0.8102, 0.0459, 0.6554], ["Be", 0.5031, 0.5446, 0.5479], ["Be", 0.6929, 0.6224, 0.727], ["O", 0.6533, 0.6874, 0.5838], ["O", 0.0011, 0.1319, 0.3676], ["O", 0.6568, 0.1232, 0.5075], ["N", 0.3309, 0.2475, 0.4496], ["Be", 0.3369, 0.4754, 0.7458], ["Be", 0.0839, 0.2784, 0.6698], ["N", 0.5555, 0.4581, 0.5112], ["N", 0.3967, 0.4962, 0.598], ["O", 0.2801, 0.6022, 0.8592], ["O", 0.2149, 0.7736, 0.307], ["Be", 0.2902, 0.8755, 0.8479], ["Be", 0.6931, 0.0993, 0.7711], ["N", 0.6387, 0.7905, 0.3739], ["O", 0.118, 0.1014, 0.8471], ["O", 0.8916, 0.4985, 0.6408], ["N", 0.0769, 0.1863, 0.6153], ["Be", 0.7205, 0.8261, 0.4296], ["Be", 0.5634, 0.6037, 0.4654], ["N", 0.4801, 0.261, 0.8013], ["Be", 0.9923, 0.4528, 0.8039], ["O", 0.5703, 0.7641, 0.8437], ["O", 0.1369, 0.3601, 0.5251], ["O", 0.6858, 0.9931, 0.8885], ["Be", 0.0583, 0.2357, 0.4885], ["O", 0.709, 0.3548, 0.8707], ["Be", 0.6106, 0.0393, 0.2926], ["O", 0.3482, 0.8918, 0.7215], ["Be", 0.3778, 0.9416, 0.6626], ["O", 0.204, 0.8129, 0.4558], ["Be", 0.3369, 0.1431, 0.6842], ["O", 0.9464, 0.6756, 0.5149], ["O", 0.2924, 0.0037, 0.8328], ["Be", 0.6959, 0.9574, 0.7009], ["O", 0.8796, 0.1417, 0.5521], ["Be", 0.4339, 0.3714, 0.8194], ["O", 0.8895, 0.7221, 0.615], ["Be", 0.1333, 0.3322, 0.7515], ["Be", 0.5196, 0.8248, 0.3627], ["O", 0.9791, 0.9466, 0.6884], ["O", 0.1006, 0.4185, 0.7913], ["O", 0.9854, 0.7467, 0.2645], ["Be", 0.9364, 0.37, 0.4375], ["N", 0.059, 0.0949, 0.4965], ["Be", 0.3429, 0.4812, 0.3094], ["Be", 0.6853, 0.5623, 0.8121], ["Be", 0.416, 0.2009, 0.4109], ["Be", 0.7764, 0.0029, 0.5904], ["Be", 0.8097, 0.1577, 0.5025], ["Be", 0.1635, 0.2116, 0.8035], ["Be", 0.6995, 0.8682, 0.8758], ["O", 0.5014, 0.9174, 0.3201], ["Be", 0.5168, 0.8639, 0.6202], ["Be", 0.2323, 0.4693, 0.8265], ["Be", 0.5983, 0.6736, 0.2632], ["O", 0.8329, 0.9682, 0.4428], ["O", 0.3677, 0.7557, 0.385], ["O", 0.9026, 0.4592, 0.7592], ["Be", 0.0138, 0.7336, 0.8328], ["Be", 0.162, 0.0023, 0.816], ["O", 0.729, 0.2324, 0.6182], ["Be", 0.8963, 0.0657, 0.7561], ["Be", 0.5578, 0.6247, 0.3631], ["Be", 0.2441, 0.5535, 0.6912], ["Be", 0.2329, 0.2229, 0.6021], ["O", 0.7191, 0.0256, 0.2592], ["Be", 0.1987, 0.6384, 0.2901], ["N", 0.7335, 0.1952, 0.7191], ["O", 0.0176, 0.3211, 0.3067], ["Be", 0.6726, 0.8225, 0.7912], ["N", 0.0513, 0.1663, 0.7506], ["O", 0.6379, 0.4714, 0.623], ["O", 0.9217, 0.227, 0.4529], ["N", 0.4973, 0.1199, 0.4125], ["Be", 0.5304, 0.1864, 0.3533], ["Be", 0.5688, 0.962, 0.5248], ["N", 0.4424, 0.884, 0.4843], ["Be", 0.8142, 0.1879, 0.6635], ["Be", 0.9899, 0.7159, 0.5758], ["Be", 0.8718, 0.3392, 0.7224], ["Be", 0.3157, 0.9105, 0.4958], ["Be", 0.9882, 0.0768, 0.5572], ["O", 0.7853, 0.5282, 0.4446], ["O", 0.3497, 0.2711, 0.6491], ["Be", 0.9847, 0.9685, 0.8537], ["O", 0.721, 0.7184, 0.4686], ["O", 0.5515, 0.5043, 0.8468], ["Be", 0.4101, 0.7985, 0.7194], ["O", 0.8369, 0.6507, 0.7064], ["Be", 0.331, 0.8047, 0.4347], ["Be", 0.8361, 0.6855, 0.4712], ["Be", 0.5652, 0.9935, 0.8556], ["Be", 0.4121, 0.318, 0.5042], ["O", 0.4217, 0.8716, 0.8589], ["O", 0.5704, 0.6053, 0.6907], ["Be", 0.5098, 0.6955, 0.6972], ["N", 0.9875, 0.4884, 0.8688], ["Be", 0.1089, 0.4432, 0.2718], ["N", 0.2303, 0.4052, 0.6955], ["Be", 0.8457, 0.3887, 0.5952], ["O", 0.9925, 0.4032, 0.5824], ["N", 0.5456, 0.8452, 0.683], ["Be", 0.3586, 0.3676, 0.4063], ["Be", 0.3739, 0.1285, 0.5708], ["Be", 0.2182, 0.9114, 0.7258], ["O", 0.9312, 0.8761, 0.3424], ["O", 0.3282, 0.036, 0.638], ["Be", 0.0957, 0.0591, 0.7238], ["Be", 0.6302, 0.4152, 0.5591], ["Be", 0.0204, 0.2796, 0.5753], ["N", 0.5361, 0.7559, 0.2289], ["Be", 0.5954, 0.242, 0.8308], ["O", 0.9757, 0.833, 0.4443], ["Be", 0.5353, 0.0539, 0.4571], ["Be", 0.3963, 0.6499, 0.2424], ["Be", 0.9109, 0.1063, 0.4162], ["N", 0.8524, 0.6195, 0.8275], ["Be", 0.386, 0.7169, 0.511], ["Be", 0.7583, 0.8311, 0.3308], ["O", 0.9679, 0.3223, 0.6785], ["O", 0.8804, 0.9373, 0.5862], ["Be", 0.8088, 0.5719, 0.6476], ["N", 0.5086, 0.5494, 0.304], ["Be", 0.1464, 0.6134, 0.8659], ["Be", 0.2357, 0.6877, 0.5983], ["O", 0.7196, 0.7177, 0.7801], ["Be", 0.8359, 0.5524, 0.7585], ["N", 0.296, 0.378, 0.801], ["Be", 0.9623, 0.7927, 0.3832], ["O", 0.9655, 0.6674, 0.3657], ["Be", 0.8937, 0.8033, 0.2807], ["O", 0.6175, 0.1189, 0.8206], ["Be", 0.4215, 0.736, 0.8547], ["N", 0.2384, 0.0633, 0.7402], ["O", 0.3005, 0.2113, 0.5498], ["Be", 0.3344, 0.4037, 0.6504], ["Be", 0.0347, 0.0312, 0.3434], ["Be", 0.8479, 0.4943, 0.8606], ["O", 0.1327, 0.7659, 0.5966], ["N", 0.1688, 0.6056, 0.6563], ["Be", 0.3015, 0.2357, 0.3327], ["Be", 0.0641, 0.7752, 0.4725], ["O", 0.8959, 0.4074, 0.383], ["Be", 0.6028, 0.7664, 0.5502], ["N", 0.4521, 0.2712, 0.345], ["Be", 0.1018, 0.2761, 0.343], ["N", 0.2485, 0.6179, 0.5422], ["Be", 0.6518, 0.2249, 0.6758], ["Be", 0.9632, 0.4117, 0.3294], ["Be", 0.5168, 0.3179, 0.6356], ["O", 0.7621, 0.3987, 0.5434], ["Be", 0.2672, 0.9086, 0.5919], ["Be", 0.8679, 0.5041, 0.4996], ["H", 0.6276, 0.2369, 0.2756], ["H", 0.8103, 0.1, 0.2597], ["H", 0.2015, 0.0212, 0.305], ["H", 0.9816, 0.7164, 0.2277], ["H", 0.7271, 0.3102, 0.9001], ["H", 0.5341, 0.5779, 0.8537], ["H", 0.7677, 0.0785, 0.8908], ["H", 0.9777, 0.4076, 0.89]]}, "structure_after_r2scan": {"lattice_angstrom": [[11.424, 0.0, 0.0], [-5.712, 9.894, 0.0], [0.0, 0.0, 24.636]], "sites_fractional": [["W", 0.0437, 0.5533, 0.0613], ["Se", 0.7115, 0.221, 0.9936], ["Se", 0.7084, 0.2192, 0.1285], ["W", 0.2106, 0.8866, 0.0604], ["Se", 0.8775, 0.554, 0.9932], ["Se", 0.8767, 0.5549, 0.1286], ["W", 0.0458, 0.0537, 0.0611], ["Se", 0.7091, 0.7203, 0.9923], ["Se", 0.7099, 0.7201, 0.1289], ["W", 0.2104, 0.3855, 0.0612], ["Se", 0.879, 0.0542, 0.9946], ["Se", 0.8779, 0.0528, 0.1288], ["W", 0.3762, 0.7189, 0.0617], ["Se", 0.0439, 0.3859, 0.994], ["Se", 0.0441, 0.387, 0.1295], ["W", 0.3772, 0.2206, 0.0606], ["Se", 0.0444, 0.8874, 0.9923], ["Se", 0.0439, 0.8861, 0.1283], ["W", 0.5445, 0.554, 0.0611], ["Se", 0.2108, 0.2204, 0.9927], ["Se", 0.2114, 0.2198, 0.1293], ["W", 0.7087, 0.8856, 0.0612], ["Se", 0.377, 0.5527, 0.9933], ["Se", 0.3773, 0.5522, 0.1286], ["W", 0.5427, 0.0525, 0.0598], ["Se", 0.21, 0.7186, 0.9932], ["Se", 0.2098, 0.7205, 0.1292], ["W", 0.7101, 0.3876, 0.0609], ["Se", 0.3765, 0.0538, 0.9922], ["Se", 0.3774, 0.0532, 0.1281], ["W", 0.8766, 0.7211, 0.06], ["Se", 0.5439, 0.3872, 0.9928], ["Se", 0.5437, 0.3869, 0.1289], ["W", 0.8771, 0.2204, 0.0617], ["Se", 0.5401, 0.8823, 0.9938], ["Se", 0.5424, 0.8868, 0.1287], ["Be", 0.8607, 0.7857, 0.8234], ["O", 0.1069, 0.8121, 0.7023], ["N", 0.2775, 0.559, 0.2705], ["O", 0.5442, 0.2592, 0.5782], ["Be", 0.6382, 0.485, 0.4502], ["Be", 0.5829, 0.5853, 0.6296], ["Be", 0.2359, 0.1718, 0.494], ["O", 0.0489, 0.5483, 0.29], ["Be", 0.1293, 0.7246, 0.662], ["Be", 0.1083, 0.5017, 0.5286], ["Be", 0.9645, 0.0453, 0.645], ["O", 0.9991, 0.489, 0.4825], ["Be", 0.9747, 0.9781, 0.4648], ["Be", 0.6839, 0.8712, 0.2367], ["Be", 0.2984, 0.5197, 0.5619], ["Be", 0.5782, 0.3483, 0.7485], ["Be", 0.3746, 0.134, 0.7903], ["Be", 0.8237, 0.8001, 0.5944], ["O", 0.6253, 0.1777, 0.3001], ["Be", 0.5273, 0.4448, 0.3426], ["Be", 0.6739, 0.2474, 0.5615], ["O", 0.511, 0.6793, 0.5081], ["Be", 0.9746, 0.8148, 0.6865], ["Be", 0.0401, 0.4895, 0.6446], ["N", 0.5436, 0.5202, 0.4089], ["O", 0.8485, 0.8959, 0.8668], ["O", 0.3945, 0.8777, 0.6141], ["Be", 0.3629, 0.8417, 0.3335], ["O", 0.1645, 0.7638, 0.8493], ["O", 0.0299, 0.888, 0.8178], ["N", 0.77, 0.812, 0.2666], ["Be", 0.896, 0.5477, 0.3963], ["N", 0.2776, 0.3629, 0.3513], ["O", 0.3909, 0.6605, 0.7358], ["O", 0.5519, 0.2707, 0.6915], ["N", 0.7584, 0.0, 0.7685], ["Be", 0.0599, 0.6961, 0.3087], ["O", 0.3203, 0.01, 0.5399], ["O", 0.1927, 0.0977, 0.3179], ["N", 0.6383, 0.9233, 0.5712], ["O", 0.6822, 0.4985, 0.7589], ["O", 0.8281, 0.0662, 0.6566], ["Be", 0.5188, 0.5606, 0.5485], ["Be", 0.7069, 0.6402, 0.7289], ["O", 0.6706, 0.7061, 0.586], ["O", 0.0176, 0.1428, 0.3681], ["O", 0.6727, 0.1405, 0.5084], ["N", 0.3517, 0.2595, 0.4504], ["Be", 0.3585, 0.4988, 0.7468], ["Be", 0.1002, 0.2916, 0.6746], ["N", 0.5733, 0.4759, 0.5119], ["N", 0.4136, 0.5128, 0.5989], ["O", 0.2965, 0.6226, 0.8611], ["O", 0.227, 0.7845, 0.3048], ["Be", 0.3044, 0.8957, 0.8496], ["Be", 0.71, 0.1204, 0.7734], ["N", 0.6535, 0.8042, 0.3736], ["O", 0.131, 0.1205, 0.8455], ["O", 0.9077, 0.5156, 0.643], ["N", 0.094, 0.2042, 0.6169], ["Be", 0.7365, 0.8409, 0.4295], ["Be", 0.5804, 0.6177, 0.4664], ["N", 0.4959, 0.2801, 0.8029], ["Be", 0.0125, 0.4771, 0.8048], ["O", 0.5867, 0.7878, 0.8463], ["O", 0.1525, 0.3766, 0.5259], ["O", 0.6965, 0.013, 0.8957], ["Be", 0.0739, 0.2507, 0.49], ["O", 0.7261, 0.3731, 0.872], ["Be", 0.6139, 0.04, 0.2853], ["O", 0.3645, 0.9115, 0.7227], ["Be", 0.3952, 0.9625, 0.6639], ["O", 0.2214, 0.8309, 0.4563], ["Be", 0.35, 0.1609, 0.6854], ["O", 0.9653, 0.6948, 0.5153], ["O", 0.3055, 0.0229, 0.8341], ["Be", 0.7146, 0.9789, 0.7025], ["O", 0.8973, 0.1601, 0.5526], ["Be", 0.45, 0.3904, 0.8214], ["O", 0.9073, 0.7395, 0.6156], ["Be", 0.1562, 0.357, 0.7534], ["Be", 0.5318, 0.8343, 0.3612], ["O", 0.9946, 0.9637, 0.6889], ["O", 0.118, 0.4388, 0.7929], ["O", 0.9904, 0.7505, 0.2642], ["Be", 0.9535, 0.3854, 0.4378], ["N", 0.0764, 0.11, 0.4972], ["Be", 0.358, 0.4931, 0.3095], ["Be", 0.7009, 0.5803, 0.8149], ["Be", 0.4348, 0.2118, 0.4106], ["Be", 0.7936, 0.0217, 0.5913], ["Be", 0.826, 0.1741, 0.5029], ["Be", 0.1814, 0.2314, 0.8025], ["Be", 0.7143, 0.8903, 0.8795], ["O", 0.5112, 0.9163, 0.3141], ["Be", 0.536, 0.8845, 0.6219], ["Be", 0.2499, 0.4904, 0.828], ["Be", 0.6103, 0.677, 0.2604], ["O", 0.8483, 0.9832, 0.443], ["O", 0.3821, 0.7718, 0.3848], ["O", 0.9231, 0.4835, 0.7601], ["Be", 0.0288, 0.7536, 0.8338], ["Be", 0.176, 0.0208, 0.8142], ["O", 0.7456, 0.2499, 0.6197], ["Be", 0.9138, 0.0927, 0.7571], ["Be", 0.5739, 0.638, 0.3633], ["Be", 0.261, 0.5734, 0.6932], ["Be", 0.251, 0.2444, 0.6027], ["O", 0.712, 0.024, 0.2459], ["Be", 0.2122, 0.6511, 0.2859], ["N", 0.7541, 0.2173, 0.7214], ["O", 0.0331, 0.3337, 0.3099], ["Be", 0.6911, 0.845, 0.7942], ["N", 0.0702, 0.1903, 0.7478], ["O", 0.6541, 0.4893, 0.6241], ["O", 0.9383, 0.242, 0.4528], ["N", 0.5134, 0.1275, 0.4098], ["Be", 0.5422, 0.1929, 0.3506], ["Be", 0.5845, 0.9798, 0.5263], ["N", 0.4603, 0.9009, 0.4846], ["Be", 0.8343, 0.2087, 0.6652], ["Be", 0.0084, 0.7353, 0.5761], ["Be", 0.8921, 0.3627, 0.7235], ["Be", 0.3325, 0.9263, 0.497], ["Be", 0.0067, 0.094, 0.5582], ["O", 0.8037, 0.5452, 0.4456], ["O", 0.3671, 0.2903, 0.6508], ["Be", 0.9991, 0.9879, 0.854], ["O", 0.7378, 0.7341, 0.4686], ["O", 0.5673, 0.5231, 0.8496], ["Be", 0.4275, 0.8191, 0.7209], ["O", 0.8511, 0.67, 0.7075], ["Be", 0.3484, 0.8237, 0.4346], ["Be", 0.8529, 0.702, 0.4713], ["Be", 0.5792, 0.0126, 0.8594], ["Be", 0.4306, 0.3334, 0.505], ["O", 0.435, 0.8915, 0.8621], ["O", 0.5826, 0.6201, 0.6926], ["Be", 0.5278, 0.7158, 0.6993], ["N", 0.0052, 0.5095, 0.87], ["Be", 0.1226, 0.4543, 0.2746], ["N", 0.2501, 0.4267, 0.6973], ["Be", 0.8633, 0.407, 0.5968], ["O", 0.0097, 0.4214, 0.5836], ["N", 0.5643, 0.8658, 0.6849], ["Be", 0.3776, 0.3792, 0.4067], ["Be", 0.3901, 0.1461, 0.5718], ["Be", 0.2335, 0.9286, 0.727], ["O", 0.9443, 0.8878, 0.3404], ["O", 0.3423, 0.0544, 0.6394], ["Be", 0.1102, 0.0775, 0.7235], ["Be", 0.6478, 0.4338, 0.5604], ["Be", 0.0379, 0.2976, 0.5768], ["N", 0.5463, 0.745, 0.2189], ["Be", 0.611, 0.261, 0.8328], ["O", 0.9918, 0.8492, 0.4431], ["Be", 0.5517, 0.0675, 0.4569], ["Be", 0.4054, 0.6473, 0.236], ["Be", 0.9262, 0.1208, 0.4161], ["N", 0.867, 0.6392, 0.8303], ["Be", 0.4033, 0.7343, 0.5115], ["Be", 0.7692, 0.8458, 0.329], ["O", 0.9868, 0.3432, 0.6798], ["O", 0.897, 0.9554, 0.5872], ["Be", 0.8257, 0.5904, 0.6488], ["N", 0.5244, 0.5609, 0.3045], ["Be", 0.1635, 0.635, 0.8679], ["Be", 0.2505, 0.7045, 0.5988], ["O", 0.7339, 0.7371, 0.782], ["Be", 0.8521, 0.5724, 0.7597], ["N", 0.3132, 0.3985, 0.8018], ["Be", 0.9772, 0.8071, 0.3822], ["O", 0.9809, 0.6814, 0.3655], ["Be", 0.9032, 0.8134, 0.2797], ["O", 0.6322, 0.1367, 0.8233], ["Be", 0.4368, 0.7573, 0.8571], ["N", 0.2523, 0.0812, 0.7418], ["O", 0.3173, 0.2285, 0.5506], ["Be", 0.3521, 0.4235, 0.6526], ["Be", 0.0495, 0.0426, 0.3422], ["Be", 0.8646, 0.5141, 0.8629], ["O", 0.1507, 0.785, 0.5977], ["N", 0.1867, 0.6254, 0.6576], ["Be", 0.3176, 0.2483, 0.3329], ["Be", 0.0811, 0.7937, 0.4724], ["O", 0.9112, 0.4227, 0.3836], ["Be", 0.6201, 0.7838, 0.5513], ["N", 0.4688, 0.2831, 0.3445], ["Be", 0.1174, 0.2878, 0.3449], ["N", 0.265, 0.6357, 0.5428], ["Be", 0.6703, 0.2446, 0.6777], ["Be", 0.9762, 0.4234, 0.33], ["Be", 0.5336, 0.3358, 0.6371], ["O", 0.7797, 0.4176, 0.5448], ["Be", 0.2859, 0.9269, 0.593], ["Be", 0.8853, 0.5206, 0.5004], ["H", 0.6392, 0.2416, 0.2719], ["H", 0.8023, 0.0984, 0.2411], ["H", 0.219, 0.0362, 0.3029], ["H", 0.9828, 0.7169, 0.2278], ["H", 0.7462, 0.3227, 0.8982], ["H", 0.5498, 0.5965, 0.8567], ["H", 0.7788, 0.0988, 0.8963], ["H", 0.9968, 0.4277, 0.89]]}, "definitions": "The barrier for holes is the channel's valence edge less the insulator's, and that for electrons is the insulator's conduction edge less the channel's. By our own rule, the glass's valence edge passes over one filled level for every 20 anions, which in oxides usually puts it 0.2 to 0.7 eV under the highest, and with nitrogen can put it further. Its conduction edge passes over up to as many empty levels that are spread over fewer than ten atoms.", "run_times": ["r²SCAN and HSE06 on the channel in our DFT code, 2 runs (3 to 12 atoms): 24 to 45 s each on 16 vCPUs (AMD EPYC, Intel Xeon).", "melt, quench and vibrations of the glass with PET-MAD, 6 runs (161 atoms): 1,662 to 3,516 s each on 4 vCPUs (AMD EPYC, Intel Xeon).", "r²SCAN relaxation of the glass in our DFT code, 6 runs (161 atoms): 75 to 212 s each on 16 vCPUs (AMD EPYC).", "levels of the glass in our DFT code, once with HSE06 and twice with dielectric-dependent PBE0, 6 runs (161 atoms): 147 to 275 s each on 16 vCPUs (AMD EPYC).", "melt and quench of the film with PET-MAD, 16 runs (204 atoms): 2,471 to 4,709 s each on 4 vCPUs (AMD EPYC, Intel Xeon).", "relaxation of the sheet on the film with PET-MAD and D3, 16 runs (240 atoms): 630 to 1,949 s each on 4 vCPUs (AMD EPYC, Intel Xeon).", "r²SCAN+rVV10 relaxation of the stack in our DFT code, 16 runs (240 atoms): 73 to 220 s each on 16 vCPUs (AMD EPYC, Intel Xeon)."]}